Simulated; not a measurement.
{"material": "amorphous B₀.₉Y₀.₁O₁.₅ on GaN", "family": "amorphous insulators on GaN and silicon carbide", "design": {"channel": "GaN", "host": "B", "guest": "Y", "share": 0.1, "nitrogen": 0}, "what": "one periodic stack of amorphous B₀.₉Y₀.₁O₁.₅ and GaN(0001), with two interfaces", "formula": "Ga120Y5B47H18N120O87", "method": "Quenched from the melt with the learned potential PET-MAD, and partly relaxed in r²SCAN with the channel's inner planes held. The barriers use this stack's line-up, HSE06 edges for the channel, and dielectric-dependent PBE0 edges for the vibrating glass. The channel is two mirrored halves, whose backs are capped with hydrogen and face each other across a gap.", "check_against_measurements": {"summary": "Barriers for holes were compared with 18 photoemission values from three groups, mostly of simple oxides on GaN. A change of insulator within one group's values was 0.63 eV off, against 1.03 eV for predicting no change, but among the metal oxides alone it was hardly better than predicting no change. Barriers for electrons failed the same check (1.6 eV off, no better than no change), and oxynitrides, the interface's own dipole and the other properties are unchecked.", "properties": {"barrier for holes": {"bar": "missed, with an error in a change of 0.63 eV, where 0.5 was allowed and predicting no change gives 1.03", "least_change_taken_as_resolved": "0.65 eV"}}, "failed": {"barrier for electrons": "an error in a change of 1.63 eV, against a bar of 0.50 and 1.60 for predicting no change"}}, "known_limit": "Against 12 measured cases on GaN and SiC, ten of this method's conduction edges were within about 0.8 eV, as often high as low. MgO's was about 3 eV too low, and that of an oxide of Al and Ti 1.5 eV too high. So a change in the barrier for electrons between insulators was no better than predicting none.", "caveats": ["By our own rule, a cell is partly crystallised if its cations' strongest Bragg peak is over half a perfect crystal's. Glassy ones have 0.15 to 0.4 of it, and some lie between.", "The hybrid's gaps of these glasses can miss those of real films by about 2 eV either way. Silica's is 9.9 eV against a measured 8.9 (Afanas'ev and Stesmans, 2000), and MgO's barriers on GaN are 2.3 eV for holes and 0.1 for electrons, against a measured 1.2 and 2.8 (Supardan and colleagues, 2019)."], "quench_ps": 13.8, "partly_crystallised": false, "strongest_bragg_peak_of_the_cations": 0.128, "barriers_ev": {"electrons": 4.024, "holes": 2.035}, "r2scan_gap_at_one_k_point_ev": 1.771, "largest_force_left_ev_angstrom": 0.059, "structure_from_learned_potential": {"lattice_angstrom": [[9.567, 5.524, 0.0], [-9.567, 5.524, 0.0], [0.0, 0.0, 47.402]], "sites_fractional": [["Ga", 0.0034, 0.5045, 0.5894], ["Ga", 0.166, 0.8342, 0.5915], ["Ga", 0.0036, 0.0026, 0.5875], ["Ga", 0.1727, 0.3365, 0.5902], ["Ga", 0.329, 0.6638, 0.5914], ["Ga", 0.3428, 0.1627, 0.5926], ["Ga", 0.502, 0.4959, 0.5923], ["Ga", 0.6634, 0.836, 0.5925], ["Ga", 0.5017, 0.9999, 0.5874], ["Ga", 0.6675, 0.3345, 0.5921], ["Ga", 0.8338, 0.6686, 0.593], ["Ga", 0.8375, 0.1756, 0.5943], ["N", 0.1682, 0.6717, 0.5769], ["N", 0.3325, 0.996, 0.5768], ["N", 0.174, 0.1656, 0.5789], ["N", 0.3401, 0.5028, 0.5779], ["N", 0.4967, 0.8295, 0.5774], ["N", 0.5006, 0.3301, 0.5775], ["N", 0.6676, 0.6703, 0.5798], ["N", 0.8356, 0.0043, 0.5802], ["N", 0.669, 0.1692, 0.5781], ["N", 0.8339, 0.5025, 0.5785], ["N", 0.999, 0.8344, 0.5781], ["N", 0.0052, 0.3362, 0.5777], ["Ga", 0.1674, 0.6678, 0.5365], ["Ga", 0.3325, 0.9995, 0.5364], ["Ga", 0.1691, 0.1673, 0.5369], ["Ga", 0.335, 0.5009, 0.5371], ["Ga", 0.499, 0.8317, 0.5366], ["Ga", 0.5001, 0.3328, 0.537], ["Ga", 0.6666, 0.6669, 0.538], ["Ga", 0.8325, 0.0009, 0.5374], ["Ga", 0.6679, 0.1683, 0.537], ["Ga", 0.833, 0.5003, 0.5372], ["Ga", 0.9998, 0.8322, 0.5367], ["Ga", 0.0004, 0.3334, 0.537], ["N", 0.0, 0.5, 0.5236], ["N", 0.1667, 0.8333, 0.5236], ["N", 0.0, 0.0, 0.5236], ["N", 0.1667, 0.3333, 0.5236], ["N", 0.3333, 0.6667, 0.5236], ["N", 0.3333, 0.1667, 0.5236], ["N", 0.5, 0.5, 0.5236], ["N", 0.6667, 0.8333, 0.5236], ["N", 0.5, 0.0, 0.5236], ["N", 0.6667, 0.3333, 0.5236], ["N", 0.8333, 0.6667, 0.5236], ["N", 0.8333, 0.1667, 0.5236], ["Ga", 0.0, 0.5, 0.4823], ["Ga", 0.1667, 0.8333, 0.4823], ["Ga", 0.0, 0.0, 0.4823], ["Ga", 0.1667, 0.3333, 0.4823], ["Ga", 0.3333, 0.6667, 0.4823], ["Ga", 0.3333, 0.1667, 0.4823], ["Ga", 0.5, 0.5, 0.4823], ["Ga", 0.6667, 0.8333, 0.4823], ["Ga", 0.5, 0.0, 0.4823], ["Ga", 0.6667, 0.3333, 0.4823], ["Ga", 0.8333, 0.6667, 0.4823], ["Ga", 0.8333, 0.1667, 0.4823], ["N", 0.1667, 0.6667, 0.4688], ["N", 0.3333, 1.0, 0.4688], ["N", 0.1667, 0.1667, 0.4688], ["N", 0.3333, 0.5, 0.4688], ["N", 0.5, 0.8333, 0.4688], ["N", 0.5, 0.3333, 0.4688], ["N", 0.6667, 0.6667, 0.4688], ["N", 0.8333, 1.0, 0.4688], ["N", 0.6667, 0.1667, 0.4688], ["N", 0.8333, 0.5, 0.4688], ["N", 0.0, 0.8333, 0.4688], ["N", 1.0, 0.3333, 0.4688], ["Ga", 0.1667, 0.6667, 0.4275], ["Ga", 0.3333, 1.0, 0.4275], ["Ga", 0.1667, 0.1667, 0.4275], ["Ga", 0.3333, 0.5, 0.4275], ["Ga", 0.5, 0.8333, 0.4275], ["Ga", 0.5, 0.3333, 0.4275], ["Ga", 0.6667, 0.6667, 0.4275], ["Ga", 0.8333, 1.0, 0.4275], ["Ga", 0.6667, 0.1667, 0.4275], ["Ga", 0.8333, 0.5, 0.4275], ["Ga", 0.0, 0.8333, 0.4275], ["Ga", 1.0, 0.3333, 0.4275], ["N", 0.0, 0.5, 0.414], ["N", 0.1667, 0.8333, 0.414], ["N", 0.0, 0.0, 0.414], ["N", 0.1667, 0.3333, 0.414], ["N", 0.3333, 0.6667, 0.414], ["N", 0.3333, 0.1667, 0.414], ["N", 0.5, 0.5, 0.414], ["N", 0.6667, 0.8333, 0.414], ["N", 0.5, 0.0, 0.414], ["N", 0.6667, 0.3333, 0.414], ["N", 0.8333, 0.6667, 0.414], ["N", 0.8333, 0.1667, 0.414], ["Ga", 0.0, 0.5, 0.3727], ["Ga", 0.1667, 0.8333, 0.3727], ["Ga", 0.0, 0.0, 0.3727], ["Ga", 0.1667, 0.3333, 0.3727], ["Ga", 0.3333, 0.6667, 0.3727], ["Ga", 0.3333, 0.1667, 0.3727], ["Ga", 0.5, 0.5, 0.3727], ["Ga", 0.6667, 0.8333, 0.3727], ["Ga", 0.5, 0.0, 0.3727], ["Ga", 0.6667, 0.3333, 0.3727], ["Ga", 0.8333, 0.6667, 0.3727], ["Ga", 0.8333, 0.1667, 0.3727], ["N", 0.1667, 0.6667, 0.3592], ["N", 0.3333, 1.0, 0.3592], ["N", 0.1667, 0.1667, 0.3592], ["N", 0.3333, 0.5, 0.3592], ["N", 0.5, 0.8333, 0.3592], ["N", 0.5, 0.3333, 0.3592], ["N", 0.6667, 0.6667, 0.3592], ["N", 0.8333, 1.0, 0.3592], ["N", 0.6667, 0.1667, 0.3592], ["N", 0.8333, 0.5, 0.3592], ["N", 0.0, 0.8333, 0.3592], ["N", 1.0, 0.3333, 0.3592], ["H", 0.3333, 1.0, 0.3377], ["H", 0.1667, 0.1667, 0.3377], ["H", 0.3333, 0.5, 0.3377], ["H", 0.5, 0.8333, 0.3377], ["H", 0.6667, 0.6667, 0.3377], ["H", 0.6667, 0.1667, 0.3377], ["H", 0.8333, 0.5, 0.3377], ["H", 0.0, 0.8333, 0.3377], ["H", 1.0, 0.3333, 0.3377], ["Ga", 0.9933, 0.5022, 0.0001], ["Ga", 0.1698, 0.8324, 0.0016], ["Ga", 0.9851, 0.986, 0.996], ["Ga", 0.1656, 0.3341, 0.0036], ["Ga", 0.3312, 0.6708, 0.0014], ["Ga", 0.321, 0.1519, 0.9999], ["Ga", 0.4929, 0.4934, 0.0005], ["Ga", 0.6643, 0.833, 0.9999], ["Ga", 0.5051, 0.0046, 0.9986], ["Ga", 0.6608, 0.3269, 0.0003], ["Ga", 0.8271, 0.6578, 0.9984], ["Ga", 0.8453, 0.1695, 0.9992], ["N", 0.1614, 0.664, 0.0144], ["N", 0.3355, 0.9967, 0.0146], ["N", 0.1556, 0.1587, 0.0123], ["N", 0.3323, 0.5032, 0.014], ["N", 0.5, 0.8361, 0.0132], ["N", 0.4892, 0.3238, 0.0131], ["N", 0.662, 0.6614, 0.0124], ["N", 0.8319, 0.9988, 0.0136], ["N", 0.6754, 0.1667, 0.0129], ["N", 0.8248, 0.4939, 0.0145], ["N", 0.9974, 0.8272, 0.0117], ["N", 0.0018, 0.3403, 0.014], ["Ga", 0.1656, 0.666, 0.0552], ["Ga", 0.3344, 0.9998, 0.0551], ["Ga", 0.1646, 0.164, 0.0542], ["Ga", 0.3339, 0.5011, 0.0553], ["Ga", 0.5008, 0.8348, 0.0544], ["Ga", 0.4987, 0.3318, 0.0545], ["Ga", 0.6666, 0.6661, 0.0541], ["Ga", 0.8339, 0.0003, 0.0543], ["Ga", 0.6683, 0.1665, 0.0542], ["Ga", 0.8322, 0.4993, 0.0549], ["Ga", 0.9993, 0.8328, 0.0538], ["Ga", 0.9992, 0.3344, 0.0551], ["N", 0.0, 0.5, 0.0683], ["N", 0.1667, 0.8333, 0.0683], ["N", 0.0, 0.0, 0.0683], ["N", 0.1667, 0.3333, 0.0683], ["N", 0.3333, 0.6667, 0.0683], ["N", 0.3333, 0.1667, 0.0683], ["N", 0.5, 0.5, 0.0683], ["N", 0.6667, 0.8333, 0.0683], ["N", 0.5, 0.0, 0.0683], ["N", 0.6667, 0.3333, 0.0683], ["N", 0.8333, 0.6667, 0.0683], ["N", 0.8333, 0.1667, 0.0683], ["Ga", 0.0, 0.5, 0.1096], ["Ga", 0.1667, 0.8333, 0.1096], ["Ga", 0.0, 0.0, 0.1096], ["Ga", 0.1667, 0.3333, 0.1096], ["Ga", 0.3333, 0.6667, 0.1096], ["Ga", 0.3333, 0.1667, 0.1096], ["Ga", 0.5, 0.5, 0.1096], ["Ga", 0.6667, 0.8333, 0.1096], ["Ga", 0.5, 0.0, 0.1096], ["Ga", 0.6667, 0.3333, 0.1096], ["Ga", 0.8333, 0.6667, 0.1096], ["Ga", 0.8333, 0.1667, 0.1096], ["N", 0.1667, 0.6667, 0.1231], ["N", 0.3333, 1.0, 0.1231], ["N", 0.1667, 0.1667, 0.1231], ["N", 0.3333, 0.5, 0.1231], ["N", 0.5, 0.8333, 0.1231], ["N", 0.5, 0.3333, 0.1231], ["N", 0.6667, 0.6667, 0.1231], ["N", 0.8333, 1.0, 0.1231], ["N", 0.6667, 0.1667, 0.1231], ["N", 0.8333, 0.5, 0.1231], ["N", 0.0, 0.8333, 0.1231], ["N", 1.0, 0.3333, 0.1231], ["Ga", 0.1667, 0.6667, 0.1644], ["Ga", 0.3333, 1.0, 0.1644], ["Ga", 0.1667, 0.1667, 0.1644], ["Ga", 0.3333, 0.5, 0.1644], ["Ga", 0.5, 0.8333, 0.1644], ["Ga", 0.5, 0.3333, 0.1644], ["Ga", 0.6667, 0.6667, 0.1644], ["Ga", 0.8333, 1.0, 0.1644], ["Ga", 0.6667, 0.1667, 0.1644], ["Ga", 0.8333, 0.5, 0.1644], ["Ga", 0.0, 0.8333, 0.1644], ["Ga", 1.0, 0.3333, 0.1644], ["N", 0.0, 0.5, 0.1779], ["N", 0.1667, 0.8333, 0.1779], ["N", 0.0, 0.0, 0.1779], ["N", 0.1667, 0.3333, 0.1779], ["N", 0.3333, 0.6667, 0.1779], ["N", 0.3333, 0.1667, 0.1779], ["N", 0.5, 0.5, 0.1779], ["N", 0.6667, 0.8333, 0.1779], ["N", 0.5, 0.0, 0.1779], ["N", 0.6667, 0.3333, 0.1779], ["N", 0.8333, 0.6667, 0.1779], ["N", 0.8333, 0.1667, 0.1779], ["Ga", 0.0, 0.5, 0.2192], ["Ga", 0.1667, 0.8333, 0.2192], ["Ga", 0.0, 0.0, 0.2192], ["Ga", 0.1667, 0.3333, 0.2192], ["Ga", 0.3333, 0.6667, 0.2192], ["Ga", 0.3333, 0.1667, 0.2192], ["Ga", 0.5, 0.5, 0.2192], ["Ga", 0.6667, 0.8333, 0.2192], ["Ga", 0.5, 0.0, 0.2192], ["Ga", 0.6667, 0.3333, 0.2192], ["Ga", 0.8333, 0.6667, 0.2192], ["Ga", 0.8333, 0.1667, 0.2192], ["N", 0.1667, 0.6667, 0.2327], ["N", 0.3333, 1.0, 0.2327], ["N", 0.1667, 0.1667, 0.2327], ["N", 0.3333, 0.5, 0.2327], ["N", 0.5, 0.8333, 0.2327], ["N", 0.5, 0.3333, 0.2327], ["N", 0.6667, 0.6667, 0.2327], ["N", 0.8333, 1.0, 0.2327], ["N", 0.6667, 0.1667, 0.2327], ["N", 0.8333, 0.5, 0.2327], ["N", 0.0, 0.8333, 0.2327], ["N", 1.0, 0.3333, 0.2327], ["H", 0.3333, 1.0, 0.2542], ["H", 0.1667, 0.1667, 0.2542], ["H", 0.3333, 0.5, 0.2542], ["H", 0.5, 0.8333, 0.2542], ["H", 0.6667, 0.6667, 0.2542], ["H", 0.6667, 0.1667, 0.2542], ["H", 0.8333, 0.5, 0.2542], ["H", 0.0, 0.8333, 0.2542], ["H", 1.0, 0.3333, 0.2542], ["Y", 0.5368, 0.7503, 0.7119], ["B", 0.4209, 0.2708, 0.7833], ["O", 0.093, 0.9491, 0.8103], ["O", 0.5927, 0.4149, 0.6726], ["O", 0.9423, 0.3625, 0.8116], ["O", 0.0731, 0.1008, 0.8439], ["B", 0.2554, 0.7627, 0.7743], ["B", 0.0302, 0.0142, 0.8209], ["O", 0.2039, 0.3304, 0.6272], ["B", 0.8315, 0.6592, 0.6574], ["O", 0.4055, 0.1406, 0.7841], ["O", 0.7155, 0.1712, 0.7986], ["O", 0.8401, 0.218, 0.6304], ["O", 0.9121, 0.6115, 0.6731], ["O", 0.5131, 0.186, 0.9219], ["O", 0.2034, 0.2008, 0.8843], ["O", 0.0993, 0.2175, 0.669], ["O", 0.8664, 0.6999, 0.6305], ["O", 0.7769, 0.4, 0.786], ["O", 0.1485, 0.4283, 0.8386], ["O", 0.6431, 0.3051, 0.7444], ["O", 0.5901, 0.722, 0.8015], ["O", 0.038, 0.5286, 0.9005], ["B", 0.6055, 0.543, 0.6819], ["O", 0.5223, 0.4639, 0.6291], ["O", 0.3003, 0.2798, 0.7829], ["B", 0.2574, 0.75, 0.9482], ["O", 0.245, 0.6344, 0.7775], ["B", 0.6518, 0.7644, 0.903], ["B", 0.0384, 0.713, 0.6853], ["O", 0.5536, 0.3849, 0.7816], ["Y", 0.4721, 0.039, 0.8232], ["O", 0.176, 0.0884, 0.7298], ["O", 0.1944, 0.9688, 0.9199], ["O", 0.4146, 0.1982, 0.7228], ["O", 0.5782, 0.6382, 0.8477], ["O", 0.0031, 0.0178, 0.7614], ["B", 0.9106, 0.03, 0.7797], ["O", 0.1835, 0.3402, 0.9624], ["O", 0.5069, 0.0443, 0.9612], ["B", 0.1169, 0.6692, 0.9047], ["B", 0.2902, 0.4898, 0.8425], ["O", 0.6775, 0.3659, 0.6311], ["B", 0.8967, 0.4457, 0.903], ["O", 0.9213, 0.9157, 0.9598], ["O", 0.6268, 0.3008, 0.9623], ["O", 0.3798, 0.9941, 0.6686], ["B", 0.1185, 0.9053, 0.65], ["O", 0.1295, 0.9636, 0.8723], ["B", 0.5904, 0.4102, 0.6434], ["O", 0.2166, 0.7946, 0.748], ["O", 0.0641, 0.2107, 0.9217], ["B", 0.5347, 0.2651, 0.8595], ["O", 0.3525, 0.5128, 0.8688], ["B", 0.7899, 0.8579, 0.9479], ["O", 0.3159, 0.694, 0.9637], ["B", 0.8181, 0.3154, 0.7984], ["O", 0.0337, 0.5345, 0.6278], ["B", 0.5164, 0.6334, 0.8225], ["O", 0.1049, 0.0251, 0.6458], ["B", 0.1417, 0.3288, 0.6515], ["O", 0.6379, 0.2191, 0.8562], ["Y", 0.5762, 0.4053, 0.9205], ["O", 0.6103, 0.8425, 0.8888], ["B", 0.8118, 0.98, 0.7141], ["O", 0.1187, 0.4378, 0.6592], ["O", 0.6727, 0.8356, 0.9619], ["O", 0.6321, 0.8639, 0.6296], ["O", 0.2605, 0.6169, 0.7276], ["O", 0.2887, 0.4614, 0.7575], ["B", 0.2278, 0.7282, 0.7211], ["O", 0.5671, 0.6174, 0.8975], ["B", 0.1901, 0.2477, 0.9091], ["B", 0.0477, 0.2425, 0.9486], ["O", 0.0864, 0.8489, 0.6767], ["O", 0.9306, 0.1934, 0.9632], ["O", 0.285, 0.6291, 0.6294], ["B", 0.0726, 0.3751, 0.8142], ["B", 0.4104, 0.9034, 0.682], ["O", 0.7671, 0.8107, 0.9198], ["B", 0.6106, 0.9522, 0.8745], ["O", 0.3149, 0.3415, 0.9226], ["O", 0.121, 0.3307, 0.7923], ["B", 0.1374, 0.0882, 0.8669], ["O", 0.424, 0.1871, 0.8427], ["B", 0.8686, 0.5372, 0.9497], ["O", 0.2367, 0.7235, 0.9203], ["B", 0.4194, 0.042, 0.6418], ["B", 0.6556, 0.3622, 0.7706], ["B", 0.7127, 0.0561, 0.7868], ["O", 0.4415, 0.4499, 0.9622], ["O", 0.7137, 0.0236, 0.7109], ["O", 0.525, 0.7649, 0.7561], ["B", 0.4969, 0.5852, 0.8714], ["O", 0.824, 0.4856, 0.9218], ["Y", 0.8631, 0.3719, 0.6589], ["B", 0.1363, 0.8969, 0.8957], ["O", 0.9716, 0.5219, 0.9618], ["B", 0.2222, 0.9689, 0.9476], ["O", 0.2489, 0.0789, 0.964], ["O", 0.8299, 0.3281, 0.8881], ["O", 0.5808, 0.1322, 0.7102], ["B", 0.264, 0.5711, 0.7541], ["O", 0.5185, 0.927, 0.8539], ["O", 0.3994, 0.1357, 0.6283], ["O", 0.8217, 0.2657, 0.6976], ["B", 0.1518, 0.1299, 0.6661], ["O", 0.7984, 0.598, 0.9609], ["O", 0.5168, 0.5568, 0.6981], ["B", 0.2455, 0.3665, 0.7789], ["O", 0.2929, 0.8602, 0.7945], ["O", 0.1025, 0.674, 0.7042], ["O", 0.7133, 0.0857, 0.8829], ["B", 0.5521, 0.9046, 0.6421], ["B", 0.7228, 0.2098, 0.8764], ["O", 0.4982, 0.9846, 0.6281], ["O", 0.723, 0.6593, 0.6704], ["O", 0.2632, 0.1537, 0.6829], ["B", 0.7154, 0.1487, 0.7068], ["B", 0.04, 0.0632, 0.7337], ["O", 0.9566, 0.0765, 0.7154], ["O", 0.2106, 0.8431, 0.9606], ["B", 0.5462, 0.2147, 0.7252], ["O", 0.3565, 0.8334, 0.7059], ["O", 0.3751, 0.5386, 0.819], ["O", 0.1657, 0.8546, 0.6297], ["B", 0.3158, 0.382, 0.9498], ["O", 0.0783, 0.7553, 0.8923], ["O", 0.8161, 0.064, 0.7693], ["O", 0.5942, 0.9346, 0.7925], ["B", 0.2881, 0.1504, 0.7104], ["Y", 0.1999, 0.9777, 0.7726], ["O", 0.509, 0.8733, 0.6697], ["O", 0.9155, 0.0116, 0.8074], ["B", 0.548, 0.1701, 0.9482], ["B", 0.566, 0.7999, 0.7822], ["O", 0.5615, 0.3719, 0.8766], ["B", 0.1541, 0.5419, 0.6383], ["O", 0.7623, 0.8445, 0.715]]}, "structure_after_r2scan": {"lattice_angstrom": [[9.567, 5.524, 0.0], [-9.567, 5.524, 0.0], [0.0, 0.0, 47.402]], "sites_fractional": [["Ga", 0.0044, 0.5051, 0.5897], ["Ga", 0.1669, 0.8361, 0.5924], ["Ga", 0.0035, 0.0031, 0.5872], ["Ga", 0.1725, 0.3363, 0.5907], ["Ga", 0.3298, 0.6647, 0.5916], ["Ga", 0.3447, 0.1635, 0.5931], ["Ga", 0.5031, 0.4971, 0.5928], ["Ga", 0.6641, 0.8365, 0.5929], ["Ga", 0.5025, 0.0003, 0.588], ["Ga", 0.6678, 0.335, 0.5927], ["Ga", 0.8349, 0.6689, 0.5933], ["Ga", 0.838, 0.1772, 0.5948], ["N", 0.1689, 0.6733, 0.5773], ["N", 0.3336, 0.9967, 0.5772], ["N", 0.1751, 0.1663, 0.5792], ["N", 0.3403, 0.503, 0.5783], ["N", 0.4976, 0.8302, 0.5776], ["N", 0.5016, 0.3315, 0.5778], ["N", 0.6689, 0.6712, 0.5799], ["N", 0.8355, 0.0052, 0.5802], ["N", 0.6692, 0.1699, 0.5784], ["N", 0.8347, 0.5027, 0.5787], ["N", 0.0, 0.8348, 0.5783], ["N", 0.0058, 0.337, 0.5778], ["Ga", 0.1675, 0.6681, 0.5368], ["Ga", 0.3327, 0.9995, 0.5367], ["Ga", 0.1695, 0.1677, 0.537], ["Ga", 0.3352, 0.501, 0.5373], ["Ga", 0.499, 0.8319, 0.5368], ["Ga", 0.5003, 0.333, 0.5373], ["Ga", 0.6668, 0.6671, 0.5381], ["Ga", 0.8323, 0.0011, 0.5376], ["Ga", 0.6678, 0.1685, 0.5373], ["Ga", 0.833, 0.5002, 0.5375], ["Ga", 1.0, 0.8321, 0.5368], ["Ga", 0.0004, 0.3335, 0.5372], ["N", 0.0, 0.5, 0.5236], ["N", 0.1667, 0.8333, 0.5236], ["N", 0.0, 0.0, 0.5236], ["N", 0.1667, 0.3333, 0.5236], ["N", 0.3333, 0.6667, 0.5236], ["N", 0.3333, 0.1667, 0.5236], ["N", 0.5, 0.5, 0.5236], ["N", 0.6667, 0.8333, 0.5236], ["N", 0.5, 0.0, 0.5236], ["N", 0.6667, 0.3333, 0.5236], ["N", 0.8333, 0.6667, 0.5236], ["N", 0.8333, 0.1667, 0.5236], ["Ga", 0.0, 0.5, 0.4823], ["Ga", 0.1667, 0.8333, 0.4823], ["Ga", 0.0, 0.0, 0.4823], ["Ga", 0.1667, 0.3333, 0.4823], ["Ga", 0.3333, 0.6667, 0.4823], ["Ga", 0.3333, 0.1667, 0.4823], ["Ga", 0.5, 0.5, 0.4823], ["Ga", 0.6667, 0.8333, 0.4823], ["Ga", 0.5, 0.0, 0.4823], ["Ga", 0.6667, 0.3333, 0.4823], ["Ga", 0.8333, 0.6667, 0.4823], ["Ga", 0.8333, 0.1667, 0.4823], ["N", 0.1667, 0.6667, 0.4688], ["N", 0.3333, 1.0, 0.4688], ["N", 0.1667, 0.1667, 0.4688], ["N", 0.3333, 0.5, 0.4688], ["N", 0.5, 0.8333, 0.4688], ["N", 0.5, 0.3333, 0.4688], ["N", 0.6667, 0.6667, 0.4688], ["N", 0.8333, 1.0, 0.4688], ["N", 0.6667, 0.1667, 0.4688], ["N", 0.8333, 0.5, 0.4688], ["N", 0.0, 0.8333, 0.4688], ["N", 1.0, 0.3333, 0.4688], ["Ga", 0.1667, 0.6667, 0.4275], ["Ga", 0.3333, 1.0, 0.4275], ["Ga", 0.1667, 0.1667, 0.4275], ["Ga", 0.3333, 0.5, 0.4275], ["Ga", 0.5, 0.8333, 0.4275], ["Ga", 0.5, 0.3333, 0.4275], ["Ga", 0.6667, 0.6667, 0.4275], ["Ga", 0.8333, 1.0, 0.4275], ["Ga", 0.6667, 0.1667, 0.4275], ["Ga", 0.8333, 0.5, 0.4275], ["Ga", 0.0, 0.8333, 0.4275], ["Ga", 1.0, 0.3333, 0.4275], ["N", 0.0, 0.5, 0.414], ["N", 0.1667, 0.8333, 0.414], ["N", 0.0, 0.0, 0.414], ["N", 0.1667, 0.3333, 0.414], ["N", 0.3333, 0.6667, 0.414], ["N", 0.3333, 0.1667, 0.414], ["N", 0.5, 0.5, 0.414], ["N", 0.6667, 0.8333, 0.414], ["N", 0.5, 0.0, 0.414], ["N", 0.6667, 0.3333, 0.414], ["N", 0.8333, 0.6667, 0.414], ["N", 0.8333, 0.1667, 0.414], ["Ga", 0.0, 0.5, 0.3727], ["Ga", 0.1667, 0.8333, 0.3727], ["Ga", 0.0, 0.0, 0.3727], ["Ga", 0.1667, 0.3333, 0.3727], ["Ga", 0.3333, 0.6667, 0.3727], ["Ga", 0.3333, 0.1667, 0.3727], ["Ga", 0.5, 0.5, 0.3727], ["Ga", 0.6667, 0.8333, 0.3727], ["Ga", 0.5, 0.0, 0.3727], ["Ga", 0.6667, 0.3333, 0.3727], ["Ga", 0.8333, 0.6667, 0.3727], ["Ga", 0.8333, 0.1667, 0.3727], ["N", 0.1667, 0.6667, 0.3592], ["N", 0.3333, 1.0, 0.3592], ["N", 0.1667, 0.1667, 0.3592], ["N", 0.3333, 0.5, 0.3592], ["N", 0.5, 0.8333, 0.3592], ["N", 0.5, 0.3333, 0.3592], ["N", 0.6667, 0.6667, 0.3592], ["N", 0.8333, 1.0, 0.3592], ["N", 0.6667, 0.1667, 0.3592], ["N", 0.8333, 0.5, 0.3592], ["N", 0.0, 0.8333, 0.3592], ["N", 1.0, 0.3333, 0.3592], ["H", 0.3333, 1.0, 0.3377], ["H", 0.1667, 0.1667, 0.3377], ["H", 0.3333, 0.5, 0.3377], ["H", 0.5, 0.8333, 0.3377], ["H", 0.6667, 0.6667, 0.3377], ["H", 0.6667, 0.1667, 0.3377], ["H", 0.8333, 0.5, 0.3377], ["H", 0.0, 0.8333, 0.3377], ["H", 1.0, 0.3333, 0.3377], ["Ga", 0.9932, 0.5035, 0.0003], ["Ga", 0.1699, 0.8334, 0.0016], ["Ga", 0.9868, 0.988, 0.9968], ["Ga", 0.1654, 0.3349, 0.0038], ["Ga", 0.331, 0.672, 0.001], ["Ga", 0.3224, 0.1537, 0.0003], ["Ga", 0.493, 0.4944, 0.0007], ["Ga", 0.6653, 0.834, 0.0], ["Ga", 0.5055, 0.0051, 0.9987], ["Ga", 0.6602, 0.327, 0.0007], ["Ga", 0.8267, 0.6584, 0.9989], ["Ga", 0.845, 0.1703, 0.9993], ["N", 0.1617, 0.6652, 0.0144], ["N", 0.336, 0.9975, 0.0147], ["N", 0.1565, 0.1601, 0.0127], ["N", 0.3322, 0.5045, 0.014], ["N", 0.5003, 0.8364, 0.0132], ["N", 0.4896, 0.3253, 0.0134], ["N", 0.662, 0.6621, 0.0127], ["N", 0.8327, 0.0003, 0.0138], ["N", 0.6754, 0.1673, 0.0131], ["N", 0.8245, 0.494, 0.0146], ["N", 0.9977, 0.8278, 0.0121], ["N", 0.002, 0.3414, 0.0141], ["Ga", 0.1656, 0.6662, 0.0551], ["Ga", 0.3345, 0.9998, 0.0551], ["Ga", 0.1646, 0.1642, 0.0543], ["Ga", 0.3339, 0.5015, 0.0552], ["Ga", 0.5007, 0.8348, 0.0543], ["Ga", 0.4986, 0.332, 0.0546], ["Ga", 0.6665, 0.6662, 0.0542], ["Ga", 0.8338, 0.0005, 0.0544], ["Ga", 0.6683, 0.1665, 0.0542], ["Ga", 0.8321, 0.4993, 0.055], ["Ga", 0.9993, 0.8327, 0.0539], ["Ga", 0.9991, 0.3345, 0.0551], ["N", 0.0, 0.5, 0.0683], ["N", 0.1667, 0.8333, 0.0683], ["N", 0.0, 0.0, 0.0683], ["N", 0.1667, 0.3333, 0.0683], ["N", 0.3333, 0.6667, 0.0683], ["N", 0.3333, 0.1667, 0.0683], ["N", 0.5, 0.5, 0.0683], ["N", 0.6667, 0.8333, 0.0683], ["N", 0.5, 0.0, 0.0683], ["N", 0.6667, 0.3333, 0.0683], ["N", 0.8333, 0.6667, 0.0683], ["N", 0.8333, 0.1667, 0.0683], ["Ga", 0.0, 0.5, 0.1096], ["Ga", 0.1667, 0.8333, 0.1096], ["Ga", 0.0, 0.0, 0.1096], ["Ga", 0.1667, 0.3333, 0.1096], ["Ga", 0.3333, 0.6667, 0.1096], ["Ga", 0.3333, 0.1667, 0.1096], ["Ga", 0.5, 0.5, 0.1096], ["Ga", 0.6667, 0.8333, 0.1096], ["Ga", 0.5, 0.0, 0.1096], ["Ga", 0.6667, 0.3333, 0.1096], ["Ga", 0.8333, 0.6667, 0.1096], ["Ga", 0.8333, 0.1667, 0.1096], ["N", 0.1667, 0.6667, 0.1231], ["N", 0.3333, 1.0, 0.1231], ["N", 0.1667, 0.1667, 0.1231], ["N", 0.3333, 0.5, 0.1231], ["N", 0.5, 0.8333, 0.1231], ["N", 0.5, 0.3333, 0.1231], ["N", 0.6667, 0.6667, 0.1231], ["N", 0.8333, 1.0, 0.1231], ["N", 0.6667, 0.1667, 0.1231], ["N", 0.8333, 0.5, 0.1231], ["N", 0.0, 0.8333, 0.1231], ["N", 1.0, 0.3333, 0.1231], ["Ga", 0.1667, 0.6667, 0.1644], ["Ga", 0.3333, 1.0, 0.1644], ["Ga", 0.1667, 0.1667, 0.1644], ["Ga", 0.3333, 0.5, 0.1644], ["Ga", 0.5, 0.8333, 0.1644], ["Ga", 0.5, 0.3333, 0.1644], ["Ga", 0.6667, 0.6667, 0.1644], ["Ga", 0.8333, 1.0, 0.1644], ["Ga", 0.6667, 0.1667, 0.1644], ["Ga", 0.8333, 0.5, 0.1644], ["Ga", 0.0, 0.8333, 0.1644], ["Ga", 1.0, 0.3333, 0.1644], ["N", 0.0, 0.5, 0.1779], ["N", 0.1667, 0.8333, 0.1779], ["N", 0.0, 0.0, 0.1779], ["N", 0.1667, 0.3333, 0.1779], ["N", 0.3333, 0.6667, 0.1779], ["N", 0.3333, 0.1667, 0.1779], ["N", 0.5, 0.5, 0.1779], ["N", 0.6667, 0.8333, 0.1779], ["N", 0.5, 0.0, 0.1779], ["N", 0.6667, 0.3333, 0.1779], ["N", 0.8333, 0.6667, 0.1779], ["N", 0.8333, 0.1667, 0.1779], ["Ga", 0.0, 0.5, 0.2192], ["Ga", 0.1667, 0.8333, 0.2192], ["Ga", 0.0, 0.0, 0.2192], ["Ga", 0.1667, 0.3333, 0.2192], ["Ga", 0.3333, 0.6667, 0.2192], ["Ga", 0.3333, 0.1667, 0.2192], ["Ga", 0.5, 0.5, 0.2192], ["Ga", 0.6667, 0.8333, 0.2192], ["Ga", 0.5, 0.0, 0.2192], ["Ga", 0.6667, 0.3333, 0.2192], ["Ga", 0.8333, 0.6667, 0.2192], ["Ga", 0.8333, 0.1667, 0.2192], ["N", 0.1667, 0.6667, 0.2327], ["N", 0.3333, 1.0, 0.2327], ["N", 0.1667, 0.1667, 0.2327], ["N", 0.3333, 0.5, 0.2327], ["N", 0.5, 0.8333, 0.2327], ["N", 0.5, 0.3333, 0.2327], ["N", 0.6667, 0.6667, 0.2327], ["N", 0.8333, 1.0, 0.2327], ["N", 0.6667, 0.1667, 0.2327], ["N", 0.8333, 0.5, 0.2327], ["N", 0.0, 0.8333, 0.2327], ["N", 1.0, 0.3333, 0.2327], ["H", 0.3333, 1.0, 0.2542], ["H", 0.1667, 0.1667, 0.2542], ["H", 0.3333, 0.5, 0.2542], ["H", 0.5, 0.8333, 0.2542], ["H", 0.6667, 0.6667, 0.2542], ["H", 0.6667, 0.1667, 0.2542], ["H", 0.8333, 0.5, 0.2542], ["H", 0.0, 0.8333, 0.2542], ["H", 1.0, 0.3333, 0.2542], ["Y", 0.5405, 0.7592, 0.7156], ["B", 0.429, 0.2819, 0.7865], ["O", 0.0909, 0.9615, 0.8118], ["O", 0.6111, 0.4357, 0.6729], ["O", 0.954, 0.3798, 0.8144], ["O", 0.0575, 0.1014, 0.846], ["B", 0.2555, 0.7721, 0.7762], ["B", 0.0221, 0.0214, 0.8222], ["O", 0.1974, 0.3286, 0.6277], ["B", 0.8457, 0.6672, 0.6583], ["O", 0.4136, 0.1521, 0.7886], ["O", 0.7274, 0.189, 0.8017], ["O", 0.8395, 0.22, 0.6309], ["O", 0.9264, 0.6192, 0.6738], ["O", 0.5203, 0.1855, 0.9217], ["O", 0.2003, 0.1963, 0.8852], ["O", 0.1338, 0.2406, 0.6731], ["O", 0.8707, 0.6951, 0.6307], ["O", 0.7864, 0.4169, 0.7896], ["O", 0.157, 0.4399, 0.8419], ["O", 0.6544, 0.3128, 0.7485], ["O", 0.5999, 0.7458, 0.8057], ["O", 0.0323, 0.528, 0.9015], ["B", 0.6236, 0.5642, 0.6826], ["O", 0.5273, 0.4715, 0.6298], ["O", 0.3081, 0.2907, 0.7857], ["B", 0.2553, 0.7529, 0.9479], ["O", 0.2428, 0.6427, 0.7797], ["B", 0.6557, 0.7653, 0.905], ["B", 0.0507, 0.7199, 0.6867], ["O", 0.5611, 0.3962, 0.7845], ["Y", 0.4668, 0.0347, 0.8267], ["O", 0.1821, 0.099, 0.7316], ["O", 0.1904, 0.9731, 0.9205], ["O", 0.4221, 0.2043, 0.7287], ["O", 0.5867, 0.6446, 0.8502], ["O", 0.0117, 0.042, 0.7631], ["B", 0.912, 0.0457, 0.7804], ["O", 0.1822, 0.3399, 0.9628], ["O", 0.5111, 0.043, 0.9612], ["B", 0.1059, 0.6686, 0.9064], ["B", 0.2988, 0.5033, 0.8455], ["O", 0.6801, 0.3699, 0.6316], ["B", 0.8913, 0.4432, 0.9041], ["O", 0.9283, 0.9237, 0.9604], ["O", 0.623, 0.2989, 0.9629], ["O", 0.3911, 0.0029, 0.6694], ["B", 0.132, 0.9176, 0.652], ["O", 0.0861, 0.95, 0.8759], ["B", 0.5993, 0.4215, 0.644], ["O", 0.2258, 0.8088, 0.7495], ["O", 0.0627, 0.2128, 0.9219], ["B", 0.5202, 0.255, 0.8628], ["O", 0.361, 0.5173, 0.8715], ["B", 0.797, 0.8637, 0.9483], ["O", 0.3134, 0.6961, 0.9635], ["B", 0.8294, 0.3324, 0.8015], ["O", 0.037, 0.5324, 0.6281], ["B", 0.5249, 0.6509, 0.8256], ["O", 0.1254, 0.0412, 0.6496], ["B", 0.1532, 0.3382, 0.6535], ["O", 0.6272, 0.213, 0.8593], ["Y", 0.5729, 0.4031, 0.9219], ["O", 0.6021, 0.8369, 0.8923], ["B", 0.8158, 0.9843, 0.7167], ["O", 0.1278, 0.446, 0.6607], ["O", 0.6778, 0.837, 0.9622], ["O", 0.6328, 0.8616, 0.6301], ["O", 0.2737, 0.6314, 0.7302], ["O", 0.2956, 0.4734, 0.7607], ["B", 0.238, 0.7403, 0.7233], ["O", 0.576, 0.618, 0.8998], ["B", 0.1885, 0.2475, 0.9095], ["B", 0.046, 0.244, 0.9488], ["O", 0.0982, 0.8559, 0.6782], ["O", 0.9289, 0.1968, 0.9632], ["O", 0.2891, 0.6338, 0.6297], ["B", 0.082, 0.3885, 0.8173], ["B", 0.4188, 0.9102, 0.6831], ["O", 0.7762, 0.8182, 0.9204], ["B", 0.6028, 0.9468, 0.8778], ["O", 0.3135, 0.3401, 0.923], ["O", 0.1294, 0.3406, 0.7958], ["B", 0.1174, 0.0824, 0.8691], ["O", 0.4062, 0.1688, 0.8477], ["B", 0.866, 0.5393, 0.9502], ["O", 0.2318, 0.7265, 0.92], ["B", 0.4269, 0.0462, 0.6422], ["B", 0.6651, 0.3745, 0.7742], ["B", 0.7183, 0.0744, 0.7888], ["O", 0.4397, 0.4492, 0.9626], ["O", 0.717, 0.0267, 0.7121], ["O", 0.5255, 0.7752, 0.7599], ["B", 0.5053, 0.5878, 0.8737], ["O", 0.8186, 0.483, 0.9228], ["Y", 0.8646, 0.3756, 0.6593], ["B", 0.1118, 0.8918, 0.8985], ["O", 0.9718, 0.5283, 0.9622], ["B", 0.2221, 0.9729, 0.9479], ["O", 0.2562, 0.0852, 0.9642], ["O", 0.8238, 0.3237, 0.8899], ["O", 0.5854, 0.1367, 0.7147], ["B", 0.27, 0.5824, 0.757], ["O", 0.5121, 0.9206, 0.8569], ["O", 0.4078, 0.14, 0.6284], ["O", 0.8185, 0.2665, 0.6974], ["B", 0.1786, 0.1468, 0.6694], ["O", 0.7945, 0.5987, 0.9615], ["O", 0.5317, 0.5759, 0.6983], ["B", 0.2519, 0.3767, 0.7818], ["O", 0.2893, 0.8673, 0.7968], ["O", 0.1128, 0.6819, 0.7061], ["O", 0.7032, 0.0806, 0.8865], ["B", 0.5548, 0.9043, 0.6428], ["B", 0.7134, 0.2044, 0.8792], ["O", 0.5015, 0.9844, 0.6286], ["O", 0.7463, 0.6794, 0.6727], ["O", 0.2879, 0.1656, 0.6863], ["B", 0.7164, 0.151, 0.7084], ["B", 0.0466, 0.0765, 0.7351], ["O", 0.961, 0.0808, 0.716], ["O", 0.2102, 0.8466, 0.9607], ["B", 0.5548, 0.2215, 0.73], ["O", 0.3656, 0.8454, 0.7074], ["O", 0.3828, 0.5616, 0.8221], ["O", 0.1717, 0.8655, 0.6304], ["B", 0.314, 0.3814, 0.9501], ["O", 0.0533, 0.7493, 0.8972], ["O", 0.8182, 0.0811, 0.7703], ["O", 0.5992, 0.9533, 0.7947], ["B", 0.3011, 0.1601, 0.7142], ["Y", 0.2066, 0.9951, 0.7756], ["O", 0.5143, 0.8763, 0.6706], ["O", 0.9097, 0.0196, 0.808], ["B", 0.5507, 0.1683, 0.9482], ["B", 0.5711, 0.8168, 0.7856], ["O", 0.5502, 0.368, 0.8783], ["B", 0.1589, 0.5447, 0.6389], ["O", 0.7656, 0.8504, 0.7212]]}, "definitions": "The barrier for holes is the channel's valence edge less the insulator's, and that for electrons is the insulator's conduction edge less the channel's. By our own rule, the glass's valence edge passes over one filled level for every 20 anions, which in oxides usually puts it 0.2 to 0.7 eV under the highest, and with nitrogen can put it further. Its conduction edge passes over up to as many empty levels that are spread over fewer than ten atoms.", "run_times": ["r²SCAN and HSE06 on the channel's crystal (4 atoms): 11 s on 16 vCPUs (Intel Xeon).", "melt, quench and vibrations of the glass with PET-MAD, 6 runs (125 atoms): 1,963 to 2,619 s each on 4 vCPUs (AMD EPYC).", "r²SCAN relaxation of the glass in the DFT code, 6 runs (125 atoms): 328 to 1,206 s each on 16 vCPUs (Intel Xeon).", "levels of the glass in the DFT code, once with HSE06 and twice with dielectric-dependent PBE0, 6 runs (125 atoms): 418 to 707 s each on 16 vCPUs (Intel Xeon).", "melt and quench of the insulator on the channel with PET-MAD, 10 runs (307 atoms): 665 to 2,679 s each on 16 vCPUs (AMD EPYC, Intel Xeon).", "r²SCAN relaxation of the stack in the DFT code, 10 runs (397 atoms): 357 to 1,214 s each on 16 vCPUs (Intel Xeon)."]}